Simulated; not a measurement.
{"material": "Pbcn Mo₂C(010) on P4₂/mnm MoO₂(100)", "family": "joints between two conductors", "design": {"substrate": "MoO2 P4_2/mnm", "film": "Mo2C", "fit": 1}, "method": "One abrupt interface between two stoichiometric slabs in vacuum, at 0 K, with the film strained to the substrate. Indices are on the axes of each space group's standard setting. Each crystal was relaxed beforehand in r²SCAN+rVV10 in VASP. The learned potential PET-MAD ranked its faces and endings, and with D3 chose the arrangement, and but for magnetic metals and some other magnets set the film's thinning and inner displacements and each slab's far face, which DFT holds as they are. r²SCAN+rVV10 in our DFT code (PAW, 480 eV, dipole correction) relaxed up to 6 Å on each side of the interface, and the same atoms of each slab alone, for up to three pairs of endings. The values are those of the pair with the highest work of separation less the cost of its two cuts, which is the potential's less what the bare slabs gain in DFT.", "check_against_measurements": {"summary": "The works were compared with published values for 30 pairs. The 6 pairs of solid elements, whose values rest on estimated surface energies, were 0.27 J/m² off (root mean square), but the 24 of a metal on a carbide, nitride or boride, mostly measured as liquid drops and then raised by 28% (the median by which the solid metals' calculated surface energies exceed their liquids' measured surface tensions), were 1.3 J/m² too high on average, and their differences hardly beat predicting none (1.15 against 1.26 J/m²). The work functions of 41 faces, nearly all of elements, were 0.31 eV off, and 0.11 eV too low on average. Works between other compounds, and the distance, are unchecked. About a fifth of the library was added after this comparison: most of its magnets, ordered alloys and semimetals, every crystal of over 24 atoms, and those with Pr, Nd or a noble gas.", "properties": {"work of separation": {"bar": "missed, with an error in a change of 1.18 J/m², against a bar of 0.45 and 1.44 for predicting no change", "least_change_taken_as_resolved": "1.45 J/m²"}, "contact potential": {"bar": "missed, with an error in a change of 0.41 eV, against a bar of 0.30 and 0.82 for predicting no change", "least_change_taken_as_resolved": "0.45 eV"}}}, "warnings": ["MoO₂ is taken to have no magnetic order, and so has no spin here, whether or not r²SCAN would give it a moment.", "Nothing tests how far the two crystals would react in time, or whether this interface could be grown. Other faces, endings or oxygen contents can give very different values."], "substrate": {"formula": "MoO2", "space_group": "P4_2/mnm", "lattice_lengths_A": [4.912, 4.912, 2.706], "face": "(100)", "cells_in_the_ending": 1, "outer_planes_before_relaxing": "O, Mo at 1.1 Å, O at 2.1 Å, O at 2.5 Å", "on_the_relaxed_bare_face": "each element's outermost atom lies at a depth of 0.0 Å for O and 1.3 Å for Mo", "bare_work_function_eV": 6.28}, "film": {"formula": "Mo2C", "space_group": "Pbcn", "lattice_lengths_A": [4.721, 6.046, 5.207], "face": "(010)", "cells_in_the_ending": 1, "outer_planes_before_relaxing": "Mo₂C, Mo₂C at 1.5 Å", "on_the_relaxed_bare_face": "each element's outermost atom lies at a depth of 0.0 Å for C and 0.2 Å for Mo", "note": "The lattice lengths are the unstrained crystal's, and the bare levels the strained film's.", "bare_work_function_eV": 4.35}, "fit": "1 cell of Mo₂C(010) on 2 of MoO₂(100), with [100] along [010], in 26.6 Å² and 54 atoms; the film is strained by +4.0% and +3.9% in the plane and −3.9% along its normal", "values": {"work_of_separation_J_per_m2": 3.21, "shortest_distance_across_A": 1.98, "contact_potential_eV": -1.94}, "standard_errors": {"work_of_separation_J_per_m2": 0.18, "contact_potential_eV": 0.09, "shortest_distance_across_A": 0.01}, "definitions": {"work_of_separation_J_per_m2": "The energy to part the interface into two relaxed slabs, with the film still strained.", "shortest_distance_across_A": "The shortest distance between an atom of the substrate and one of the film.", "contact_potential_eV": "The film's work function less the substrate's, on the bare faces that join.", "standard_errors": "Rough allowances for tied endings, a field in a slab, charge in r²SCAN's bands or a semimetal's gap on the k-mesh. They aren't statistical, and leave out the method's own error."}, "search": ["the learned potential PET-MAD, with D3's dispersion, relaxed 32 placings of 2 pairs of endings, and has a work of separation of 2.80 J/m² for this one", "MoO₂ ends, before relaxing and in one cell of its face, in O, Mo at 1.1 Å, O at 2.1 Å, O at 2.5 Å", "Mo₂C ends, before relaxing and in one cell of its face, in Mo₂C, Mo₂C at 1.5 Å"], "other_endings": ["in the same DFT with Mo₂C ending in another arrangement of the same planes, which ranks 0.26 J/m² behind: contact potential −2.12 eV and work of separation 2.85 J/m², with a bare work function of 4.17 eV for Mo₂C and Mo–O nearest across (its joined cell's furthest atom, of O, moved 0.42 Å)", "another pair of endings ties with the first, in this ranking or in the potential's alone, so its values could have come first"], "bonding": "shortest distance across 1.98 Å (Mo–O, the film's atom first); contacts within 1.17 times their covalent radii and 0.7 Å of both atoms' shortest: Mo–O 7.5 per nm² at 1.98–2.01 Å, C–Mo 3.8 per nm² at 2.21 Å", "structure": {"cell_A": [[0.0, 4.912, 0.0], [-5.411, 0.0, 0.0], [0.0, 0.0, 38.4]], "symbols": "O Mo O O Mo O O Mo O O Mo O O Mo O O Mo O O Mo O O Mo O O Mo O O Mo O Mo Mo C C Mo Mo Mo Mo C C Mo Mo Mo Mo C C Mo Mo Mo Mo C C Mo Mo", "substrate_atoms": 30, "positions_from_the_learned_potential_A": [[-1.36, 0.17, 7.53], [-2.71, 0.02, 8.87], [-1.35, 3.78, 9.74], [-2.71, 1.4, 10.11], [-1.35, 2.44, 11.28], [-2.71, 3.53, 12.29], [-1.35, 1.07, 12.61], [-2.71, 0.0, 13.7], [-1.34, 3.81, 14.72], [-2.69, 1.4, 15.15], [-1.23, 2.45, 16.17], [-2.71, 3.49, 17.05], [-1.31, 1.08, 17.7], [-2.81, 4.86, 18.51], [-1.34, 3.71, 19.36], [-4.06, 0.17, 7.53], [-0.0, 0.02, 8.87], [-4.06, 3.78, 9.74], [-5.41, 1.4, 10.11], [-4.06, 2.44, 11.28], [-0.0, 3.53, 12.29], [-4.06, 1.07, 12.61], [0.0, 0.0, 13.7], [-4.07, 3.81, 14.7], [-0.02, 1.33, 15.07], [-4.19, 2.48, 16.12], [-5.39, 3.64, 17.14], [-4.08, 1.15, 17.55], [-5.26, 0.02, 18.73], [-4.01, 3.48, 19.43], [-4.42, 0.01, 30.69], [-0.87, 1.89, 30.69], [-2.64, 0.95, 30.87], [-5.35, 3.4, 29.52], [-1.68, 4.62, 29.39], [-3.61, 2.19, 29.39], [-0.88, 2.17, 28.01], [-4.41, 4.64, 28.01], [-2.65, 3.4, 27.96], [-5.35, 0.95, 26.53], [-3.59, 2.17, 26.54], [-1.7, 4.63, 26.54], [-4.4, 4.63, 25.08], [-0.88, 2.15, 25.06], [-2.66, 0.96, 25.1], [-5.33, 3.39, 23.67], [-1.71, 4.62, 23.67], [-3.57, 2.13, 23.55], [-0.87, 2.18, 22.25], [-4.38, 4.66, 22.31], [-2.65, 3.39, 22.1], [-5.32, 0.96, 20.73], [-3.61, 1.99, 20.7], [-1.72, 4.87, 20.91]], "relaxed_positions_A": [[-1.36, 0.17, 7.53], [-2.71, 0.02, 8.87], [-1.35, 3.78, 9.74], [-2.71, 1.4, 10.11], [-1.35, 2.44, 11.28], [-2.71, 3.53, 12.29], [-1.35, 1.07, 12.61], [-2.71, 0.0, 13.7], [-1.33, 3.81, 14.72], [-2.7, 1.41, 15.15], [-1.22, 2.45, 16.19], [-2.7, 3.5, 17.05], [-1.32, 1.09, 17.68], [-2.83, 4.85, 18.48], [-1.35, 3.76, 19.38], [-4.06, 0.17, 7.53], [-0.0, 0.02, 8.87], [-4.06, 3.78, 9.74], [-5.41, 1.4, 10.11], [-4.06, 2.44, 11.28], [-0.0, 3.53, 12.29], [-4.06, 1.07, 12.61], [0.0, 0.0, 13.7], [-4.07, 3.82, 14.7], [-0.01, 1.33, 15.07], [-4.19, 2.49, 16.11], [-5.4, 3.66, 17.16], [-4.07, 1.17, 17.54], [-5.26, 0.04, 18.71], [-4.02, 3.53, 19.45], [-4.4, 0.04, 30.74], [-0.86, 1.92, 30.74], [-2.63, 0.98, 30.92], [-5.34, 3.43, 29.56], [-1.67, 4.65, 29.44], [-3.6, 2.22, 29.44], [-0.87, 2.2, 28.06], [-4.4, 4.67, 28.05], [-2.64, 3.44, 28.01], [-5.34, 0.98, 26.58], [-3.58, 2.2, 26.59], [-1.68, 4.67, 26.59], [-4.41, 4.67, 25.11], [-0.86, 2.17, 25.1], [-2.65, 0.99, 25.12], [-5.33, 3.42, 23.69], [-1.7, 4.64, 23.69], [-3.58, 2.18, 23.59], [-0.88, 2.22, 22.25], [-4.36, 4.68, 22.28], [-2.65, 3.42, 22.12], [-5.34, 1.03, 20.68], [-3.62, 2.03, 20.74], [-1.71, 4.92, 20.94]], "largest_force_eV_per_A": 0.011}, "run_times": ["structure search with the learned potential PET-MAD and D3 (54 atoms): 156 s on 16 vCPUs (AMD EPYC).", "r²SCAN+rVV10 relaxation of a slab in our DFT code, 5 runs (24 to 54 atoms): 45 to 145 s each on 16 vCPUs (AMD EPYC).", "r²SCAN+rVV10 single point of a slab in our DFT code, 5 runs (24 to 54 atoms): 17 to 171 s each on 16 vCPUs (AMD EPYC, Intel Xeon)."]}